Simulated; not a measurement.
{"formula": "Ta2GaB", "space_group": "P6_3/mmc", "property": "optical response and colour of a metal", "method": {"name": "r²SCAN", "program": "dft", "known_error": "In our tests on 21 metals, its reflectance near 633 nm missed the measured one by 4 percentage points in the median, but by 19 to 28 in copper, TiN and AuAl₂, and in an earlier test by 38 in VN."}, "notes": ["The spectrum is that of independent particles, without local fields or spin–orbit coupling. The free electrons' damping isn't calculated, but taken as 0.1 eV. The transitions between bands are smeared by 0.1 eV, and their lifetimes, which would smooth peaks and dips, are left out.", "A reflectance is a flat surface's at normal incidence, and the colour is that of its mirror reflection in daylight. They and ε are means over polarisations. The film is free-standing and has that mean ε, and the sunlight is AM1.5G. The sphere is far smaller than the wavelength, and a value for a range is a mean over photon energy. The dip is the lowest clear local minimum from 390 to 750 nm, and its place is only rough.", "The lowest plasmon is taken as the first energy at which ε₁ rises through zero with an ε₂ under 2, or under 5 if that zero is sharp. The strongest peak of energy loss can lie far higher. Over 8 eV ε₁ often grazes zero, so the plasmon can be many eV wide, and another zero could have counted. Its energy hasn't been tested against measurement."], "values": {"unscreened_plasma_energy_of_free_electrons_eV": 4.04, "least_unscreened_plasma_energy_over_polarisations_eV": 3.86, "polarisation_of_plasmon_and_onset": "along c", "lowest_plasmon_eV": 20.58, "interband_onset_eV": null, "reflectance_percent": {"450 nm": 43, "550 nm": 46, "633 nm": 48, "650 nm": 49}, "permittivity_at_633_nm": {"ε1": 5.4, "ε2": 18}, "dip_in_reflectance": {"wavelength_nm": 440, "reflectance_percent": 43}, "interband_ε2": {"0.5 eV": 27, "0.75 eV": 26, "1 eV": 24, "1.25 eV": 24, "1.5 eV": 21, "2 eV": 18, "3 eV": 16, "5 eV": 11}, "colour_CIELAB": {"L*": 74, "a*": 1, "b*": 4, "C*": 4}, "sunlight_absorbed_by_an_opaque_piece_percent": 49, "daylight_through_a_10_nm_film_percent": 26, "width_of_hyperbolic_range_eV": 0.0, "absorption_of_a_small_sphere_in_water_um2_per_um3": {"400 to 700 nm": 12, "700 to 1350 nm": 5.4}, "mean_interband_ε2_from_800_to_2500_nm": 24}, "structure": {"cell": {"a": 3.184, "c": 13.521}, "sites": [["Ta", "4f", "1/3", "2/3", 0.5925], ["Ga", "2c", "1/3", "2/3", 0.25], ["B", "2a", 0, 0, 0]], "relaxed_in": "r²SCAN", "starting_structure": "a calculated one from the Open Quantum Materials Database"}, "ground_state": {"method": "r²SCAN", "program": "dft", "energy_above_hull_meV_per_atom": 72, "magnetic_order": "none"}, "notes_on_the_results": {"notes": ["The free electrons' plasma energy is 4.04 eV (3.9 across c and 4.4 along c). The plasmon is given for light polarised along c, where the crystal conducts best. That polarisation's ε₁ first rises through zero at 0.88 eV, but with an ε₂ of 16 that is too damped to count as a plasmon. The lowest zero that is sharp, or has little loss, is the plasmon at 20.58 eV.", "Up to 8 eV, the mean ε₂ of the transitions between bands has a local peak of 18 at 3.8 eV. For light polarised along c, the ε₂ of the transitions between bands is already over 1 at 0.3 eV, the lowest energy that is looked at, so no onset is given. A clear window, in which it stays under 1 just above the plasmon, is looked for only where the plasmon lies under 5 eV.", "At 633 nm, depending on the polarisation, it reflects 50% across c and 46% along c, a contrast of 4 points.", "The absorption of a small sphere of it in water has no strong, clear peak between 0.5 and 5 eV, but rises to 41 μm² per μm³ by 5 eV. The sphere's plasmon needs ε₁ near −3.5 and a small ε₂.", "From 5.46 eV to 6.34 eV, ε₁ is negative for one polarisation and positive for another, and that is the widest of several such stretches. But to count as hyperbolic it has to be larger in size than ε₂ in both, and no such range is 0.05 eV wide. Within that stretch it comes nearest at 5.67 eV, where ε is −2.4 + 12i across c and 2.2 + 11i along c."]}, "run_times": {"this_property": ["r²SCAN single point with independent-particle optics (8 atoms, 784 k-points, 101 bands, k·p interpolation between the k-points): 70 s on 4 vCPUs (AMD EPYC)."]}}